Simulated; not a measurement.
{"material": "amorphous ErLaO₃ on Si", "family": "amorphous insulators on silicon, germanium and other cubic channels", "design": {"channel": "Si", "host": "La", "guest": "Er", "share": 0.5, "nitrogen": 0}, "what": "one periodic stack of amorphous ErLaO₃ and Si(001), with two interfaces", "formula": "Er21La21O79Si88", "method": "A stack is periodic, with two abrupt interfaces on Si(001), and has no native oxide, interlayer, hydrogen or fixed charge. The insulator has just enough extra anions to take the electrons of the faces' cut bonds. The insulator was melted and quenched between the faces by the learned potential PET-MAD, with every mass set to 25 u, under restraints that keep the channel whole, its back bonds free of anions, the anions apart and the film unpolarised. Then r²SCAN relaxed it for up to about eight steps at one k-point, with the channel's inner planes held, and lined up the two sides by the potentials at their atoms. The insulator's edges are medians over 6 cells of the glass alone, which PET-MAD quenched and r²SCAN relaxed. They are from PBE0 with 1/ε∞ of exact exchange, in one snapshot of PET-MAD's zero-point and 300 K vibrations. The channel's edges are HSE06's at r²SCAN's lattice, with the valence edge raised as spin–orbit coupling raises r²SCAN's. The code is our DFT code, but for the channel's lattice and spin–orbit shift and the glass's ε∞, which are VASP's.", "check_against_measurements": {"summary": "This method failed its check, against internal photoemission from one group on 12 channels and photoemission from seven groups on silicon. Between channels, a change in the insulator's conduction edge over the channel's valence edge was 0.68 eV off (root mean square), where 0.5 was allowed and predicting no change gives 0.70. A change of insulator was 0.69 eV off for electrons, against 0.64, and 0.87 for holes, against 0.92. Without silica, both were about twice as far off as predicting no change. Against internal photoemission, the conduction edges of insulators other than silica lay 0.5 eV too low on silicon, on average, and 0.5 eV too high on germanium. Barriers for holes were 0.7 eV too high on average, and Al₂O₃'s and HfO₂'s on silicon 0.9 to 2.3 eV too high. Nine of the alloy channels weren't compared, SiGe among them. The channel's gap, which the barrier for electrons subtracts, is unchecked, as are the density, the permittivity and the bonds.", "properties": {}}, "known_limit": "Where our DFT code holds a lanthanide's 4f shell in the core, it uses pslibrary's PAW files with an added f projector. That projector was set by agreement with VASP, so a repeat in VASP isn't wholly independent.", "caveats": ["The potential feels no long-range field, and it sets where the ions near the interface end up, and so the interface's dipole. Melting eight pairs again in r²SCAN moved their mean barriers by up to 0.7 eV, and the standard errors leave that out.", "A stack has a gap if r²SCAN gives it over 0.3 eV at its one k-point. The others are averaged in, and the mean is unsound if they are the majority.", "The learned potential treated Er as Y. DFT has Er with its 4f shell in the core, so the edges leave out any 4f levels.", "By our own rule, a cell is partly crystallised if its cations' strongest Bragg peak is over half a perfect crystal's. Glassy ones have 0.15 to 0.4 of it, and some lie between.", "The hybrid's gaps of these glasses can miss those of real films by about 2 eV either way. Silica's is 9.9 eV against a measured 8.9 (Afanas'ev and Stesmans, 2000)."], "against_photoemission": "This very pair wasn't compared. In the check's AlLaO₃ on Si, the insulator's conduction edge over the channel's valence edge is within 0.1 eV of one group's measured value, and the barrier for holes is 0.36 eV above what follows from that group's gap of the insulator. In the check's LaLuO₃ on Si, the insulator's conduction edge over the channel's valence edge is 0.12 eV below one group's measured value, and the barrier for holes is 0.21 eV above what follows from that group's gap of the insulator. In the check's LaScO₃ on Si, the insulator's conduction edge over the channel's valence edge is 0.18 eV below one group's measured value, and the barrier for holes is within 0.1 eV of what follows from that group's gap of the insulator. This design may miss by another amount.", "this_stack": {"electron_barrier_ev": 1.636, "hole_barrier_ev": 2.521, "r2scan_gap_at_one_k_point_ev": 1.177}, "mean_of_all_stacks": {"electron_barrier_ev": 1.56, "hole_barrier_ev": 2.596, "percent_with_a_gap": 100.0}, "partly_crystallised": false, "strongest_bragg_peak_of_the_cations": 0.261, "mean_atom_of_the_channel_faces": {"bonds_to_insulator_anions": 2.0, "bonds_to_insulator_cations": 0.0, "bonds_along_the_face": 0.0, "share_with_under_four_bonds": 0.0}, "largest_force_left_ev_angstrom": 0.382, "quench_ps": 13.8, "structure_from_learned_potential": {"lattice_angstrom": [[10.88, 0.0, 0.0], [0.0, 10.88, 0.0], [0.0, 0.0, 31.327]], "sites_fractional": [["Si", 0.9772, 0.9731, 0.4373], ["Si", 0.2653, 0.2607, 0.4321], ["Si", 0.9797, 0.4771, 0.4429], ["Si", 0.2544, 0.7731, 0.4252], ["Si", 0.4663, 0.9862, 0.4335], ["Si", 0.7667, 0.2671, 0.4366], ["Si", 0.4733, 0.4689, 0.4419], ["Si", 0.7641, 0.7715, 0.436], ["Si", 0.1198, 0.3771, 0.394], ["Si", 0.3732, 0.1268, 0.3873], ["Si", 0.1148, 0.8825, 0.386], ["Si", 0.3759, 0.6187, 0.3943], ["Si", 0.6223, 0.3771, 0.395], ["Si", 0.8733, 0.1228, 0.3937], ["Si", 0.622, 0.8795, 0.3935], ["Si", 0.8733, 0.621, 0.3959], ["Si", 0.0, 0.2481, 0.3491], ["Si", 0.2471, 0.003, 0.345], ["Si", 0.9943, 0.7434, 0.3478], ["Si", 0.2476, 0.4991, 0.3491], ["Si", 0.5045, 0.2523, 0.3476], ["Si", 0.7473, 0.0015, 0.3486], ["Si", 0.5006, 0.7476, 0.3495], ["Si", 0.7479, 0.5016, 0.3497], ["Si", 0.125, 0.125, 0.3039], ["Si", 0.375, 0.375, 0.3039], ["Si", 0.125, 0.625, 0.3039], ["Si", 0.375, 0.875, 0.3039], ["Si", 0.625, 0.125, 0.3039], ["Si", 0.875, 0.375, 0.3039], ["Si", 0.625, 0.625, 0.3039], ["Si", 0.875, 0.875, 0.3039], ["Si", 0.0, 0.0, 0.2605], ["Si", 0.25, 0.25, 0.2605], ["Si", 0.0, 0.5, 0.2605], ["Si", 0.25, 0.75, 0.2605], ["Si", 0.5, 0.0, 0.2605], ["Si", 0.75, 0.25, 0.2605], ["Si", 0.5, 0.5, 0.2605], ["Si", 0.75, 0.75, 0.2605], ["Si", 0.125, 0.375, 0.2171], ["Si", 0.375, 0.125, 0.2171], ["Si", 0.125, 0.875, 0.2171], ["Si", 0.375, 0.625, 0.2171], ["Si", 0.625, 0.375, 0.2171], ["Si", 0.875, 0.125, 0.2171], ["Si", 0.625, 0.875, 0.2171], ["Si", 0.875, 0.625, 0.2171], ["Si", 0.0, 0.25, 0.1736], ["Si", 0.25, 0.0, 0.1736], ["Si", 0.0, 0.75, 0.1736], ["Si", 0.25, 0.5, 0.1736], ["Si", 0.5, 0.25, 0.1736], ["Si", 0.75, 0.0, 0.1736], ["Si", 0.5, 0.75, 0.1736], ["Si", 0.75, 0.5, 0.1736], ["Si", 0.125, 0.125, 0.1302], ["Si", 0.375, 0.375, 0.1302], ["Si", 0.125, 0.625, 0.1302], ["Si", 0.375, 0.875, 0.1302], ["Si", 0.625, 0.125, 0.1302], ["Si", 0.875, 0.375, 0.1302], ["Si", 0.625, 0.625, 0.1302], ["Si", 0.875, 0.875, 0.1302], ["Si", 0.0006, 0.0001, 0.0851], ["Si", 0.2518, 0.2494, 0.0861], ["Si", 0.9986, 0.5033, 0.0873], ["Si", 0.2512, 0.7511, 0.0865], ["Si", 0.501, 0.9996, 0.0876], ["Si", 0.75, 0.2506, 0.0864], ["Si", 0.5017, 0.4996, 0.085], ["Si", 0.7509, 0.7509, 0.0852], ["Si", 0.1263, 0.3798, 0.0449], ["Si", 0.3824, 0.1263, 0.0433], ["Si", 0.134, 0.8812, 0.0415], ["Si", 0.3771, 0.628, 0.042], ["Si", 0.6301, 0.3767, 0.0409], ["Si", 0.873, 0.1252, 0.042], ["Si", 0.6266, 0.8804, 0.0427], ["Si", 0.8805, 0.63, 0.0412], ["Si", 0.9873, 0.2693, 0.0028], ["Si", 0.2814, 0.9871, 0.9977], ["Si", 0.0285, 0.7394, 0.9989], ["Si", 0.2292, 0.5229, 0.0008], ["Si", 0.5197, 0.2339, 0.9987], ["Si", 0.7264, 0.0245, 0.9972], ["Si", 0.4882, 0.7708, 0.9997], ["Si", 0.7785, 0.4821, 0.9982], ["O", 0.4495, 0.6619, 0.5883], ["La", 0.5179, 0.2608, 0.8401], ["O", 0.3592, 0.6652, 0.8893], ["O", 0.9112, 0.3453, 0.6494], ["O", 0.8708, 0.1645, 0.8913], ["O", 0.7001, 0.0819, 0.8133], ["Er", 0.242, 0.9819, 0.4999], ["O", 0.1561, 0.8426, 0.6794], ["O", 0.8878, 0.9066, 0.8723], ["O", 0.7755, 0.9654, 0.9528], ["Er", 0.8249, 0.6796, 0.7198], ["O", 0.3665, 0.3154, 0.7883], ["La", 0.3753, 0.8979, 0.7064], ["O", 0.8325, 0.6009, 0.6473], ["O", 0.7675, 0.8296, 0.61], ["Er", 0.2454, 0.2665, 0.929], ["Er", 0.1598, 0.6561, 0.7099], ["O", 0.5702, 0.0494, 0.6005], ["Er", 0.3286, 0.6948, 0.8177], ["La", 0.7115, 0.4043, 0.6788], ["La", 0.4585, 0.5026, 0.7433], ["O", 0.2204, 0.1909, 0.4753], ["O", 0.6289, 0.4227, 0.8718], ["O", 0.1689, 0.7495, 0.4659], ["O", 0.8775, 0.1787, 0.7392], ["O", 0.8835, 0.3578, 0.4547], ["O", 0.5132, 0.2615, 0.5518], ["O", 0.5923, 0.4331, 0.6166], ["O", 0.0085, 0.697, 0.75], ["Er", 0.7914, 0.8179, 0.5417], ["O", 0.8153, 0.0533, 0.5479], ["O", 0.1066, 0.6019, 0.6406], ["O", 0.3649, 0.3645, 0.4525], ["O", 0.1548, 0.1275, 0.8663], ["O", 0.1181, 0.1907, 0.685], ["O", 0.6338, 0.8427, 0.8752], ["La", 0.7896, 0.7448, 0.918], ["Er", 0.6803, 0.9521, 0.6579], ["Er", 0.2001, 0.3532, 0.8293], ["O", 0.7004, 0.7283, 0.4798], ["O", 0.2424, 0.0439, 0.9516], ["O", 0.9168, 0.6314, 0.8722], ["Er", 0.1395, 0.666, 0.5265], ["O", 0.1554, 0.8084, 0.846], ["La", 0.0202, 0.0189, 0.9183], ["O", 0.3088, 0.3044, 0.6126], ["O", 0.9792, 0.7373, 0.5632], ["O", 0.5454, 0.7236, 0.9549], ["Er", 0.6462, 0.4163, 0.5489], ["La", 0.3012, 0.2301, 0.7221], ["O", 0.6135, 0.5903, 0.6975], ["Er", 0.6315, 0.6604, 0.6252], ["La", 0.0057, 0.3503, 0.7209], ["La", 0.4843, 0.506, 0.9194], ["O", 0.1939, 0.5491, 0.8259], ["O", 0.2905, 0.8134, 0.5367], ["Er", 0.8702, 0.1715, 0.6127], ["O", 0.585, 0.876, 0.5394], ["Er", 0.9709, 0.8111, 0.6312], ["O", 0.8174, 0.3243, 0.5618], ["O", 0.6208, 0.3582, 0.7761], ["Er", 0.6133, 0.0849, 0.5315], ["La", 0.436, 0.8874, 0.9016], ["O", 0.1003, 0.3941, 0.8941], ["Er", 0.9668, 0.7828, 0.8173], ["La", 0.6059, 0.8507, 0.798], ["La", 0.0322, 0.0021, 0.7145], ["La", 0.6639, 0.1652, 0.741], ["Er", 0.5211, 0.6956, 0.522], ["O", 0.856, 0.8666, 0.6907], ["O", 0.3539, 0.0693, 0.6542], ["O", 0.3831, 0.8769, 0.9842], ["La", 0.7382, 0.5069, 0.8085], ["O", 0.5825, 0.9673, 0.7286], ["O", 0.7222, 0.2092, 0.4819], ["O", 0.6251, 0.1316, 0.9836], ["O", 0.2583, 0.0292, 0.749], ["O", 0.5197, 0.0796, 0.887], ["O", 0.5202, 0.5061, 0.4897], ["Er", 0.1756, 0.1333, 0.6191], ["O", 0.884, 0.3738, 0.9862], ["O", 0.2189, 0.502, 0.5582], ["O", 0.0515, 0.2156, 0.9601], ["O", 0.2596, 0.4658, 0.7053], ["O", 0.5056, 0.2935, 0.6962], ["O", 0.5241, 0.8267, 0.6523], ["O", 0.7128, 0.1597, 0.6606], ["O", 0.1048, 0.2578, 0.7773], ["O", 0.8375, 0.4804, 0.7358], ["O", 0.9987, 0.0168, 0.6308], ["O", 0.7767, 0.7298, 0.7871], ["La", 0.1401, 0.6089, 0.8958], ["O", 0.2735, 0.4695, 0.9551], ["Er", 0.9257, 0.1928, 0.5153], ["La", 0.9567, 0.4934, 0.6004], ["O", 0.8854, 0.3642, 0.8295], ["O", 0.0302, 0.5254, 0.4877], ["O", 0.0218, 0.9678, 0.7897], ["O", 0.0359, 0.0244, 0.4819], ["O", 0.1267, 0.6283, 0.9849], ["La", 0.3, 0.3001, 0.5363], ["Er", 0.4961, 0.2187, 0.6276], ["Er", 0.7145, 0.0342, 0.8839], ["O", 0.3968, 0.89, 0.8256], ["O", 0.2829, 0.0747, 0.5589], ["O", 0.3282, 0.7093, 0.7439], ["O", 0.688, 0.6214, 0.5568], ["O", 0.357, 0.3492, 0.8788], ["O", 0.048, 0.2226, 0.5702], ["Er", 0.2108, 0.9899, 0.8164], ["O", 0.4695, 0.0466, 0.4807], ["O", 0.4477, 0.2942, 0.9592], ["La", 0.4114, 0.9022, 0.5929], ["O", 0.9876, 0.796, 0.9532], ["La", 0.8849, 0.3776, 0.9011], ["La", 0.3099, 0.5187, 0.6236], ["La", 0.9271, 0.1591, 0.8137], ["O", 0.3573, 0.8782, 0.4435], ["O", 0.8722, 0.8709, 0.4532], ["O", 0.7399, 0.5308, 0.9511], ["O", 0.5215, 0.6335, 0.8005]]}, "structure_after_r2scan": {"lattice_angstrom": [[10.88, 0.0, 0.0], [0.0, 10.88, 0.0], [0.0, 0.0, 31.327]], "sites_fractional": [["Si", 0.9782, 0.9715, 0.4357], ["Si", 0.2664, 0.2516, 0.4312], ["Si", 0.9851, 0.4751, 0.441], ["Si", 0.2597, 0.7741, 0.4292], ["Si", 0.4719, 0.9826, 0.4324], ["Si", 0.7703, 0.2674, 0.4382], ["Si", 0.4739, 0.4601, 0.4406], ["Si", 0.7698, 0.7638, 0.4357], ["Si", 0.1224, 0.3716, 0.3935], ["Si", 0.3761, 0.1217, 0.3865], ["Si", 0.1193, 0.8768, 0.3871], ["Si", 0.3758, 0.6172, 0.3961], ["Si", 0.624, 0.3721, 0.3946], ["Si", 0.8725, 0.1217, 0.3939], ["Si", 0.623, 0.871, 0.3936], ["Si", 0.8766, 0.6167, 0.3948], ["Si", 0.9989, 0.2469, 0.3488], ["Si", 0.2466, 0.0004, 0.3451], ["Si", 0.9952, 0.7431, 0.3475], ["Si", 0.2479, 0.4984, 0.3494], ["Si", 0.504, 0.2506, 0.347], ["Si", 0.7464, 0.9988, 0.3488], ["Si", 0.4987, 0.7448, 0.3494], ["Si", 0.7478, 0.4998, 0.3492], ["Si", 0.125, 0.125, 0.3039], ["Si", 0.375, 0.375, 0.3039], ["Si", 0.125, 0.625, 0.3039], ["Si", 0.375, 0.875, 0.3039], ["Si", 0.625, 0.125, 0.3039], ["Si", 0.875, 0.375, 0.3039], ["Si", 0.625, 0.625, 0.3039], ["Si", 0.875, 0.875, 0.3039], ["Si", 0.0, 0.0, 0.2605], ["Si", 0.25, 0.25, 0.2605], ["Si", 0.0, 0.5, 0.2605], ["Si", 0.25, 0.75, 0.2605], ["Si", 0.5, 0.0, 0.2605], ["Si", 0.75, 0.25, 0.2605], ["Si", 0.5, 0.5, 0.2605], ["Si", 0.75, 0.75, 0.2605], ["Si", 0.125, 0.375, 0.2171], ["Si", 0.375, 0.125, 0.2171], ["Si", 0.125, 0.875, 0.2171], ["Si", 0.375, 0.625, 0.2171], ["Si", 0.625, 0.375, 0.2171], ["Si", 0.875, 0.125, 0.2171], ["Si", 0.625, 0.875, 0.2171], ["Si", 0.875, 0.625, 0.2171], ["Si", 0.0, 0.25, 0.1736], ["Si", 0.25, 0.0, 0.1736], ["Si", 0.0, 0.75, 0.1736], ["Si", 0.25, 0.5, 0.1736], ["Si", 0.5, 0.25, 0.1736], ["Si", 0.75, 0.0, 0.1736], ["Si", 0.5, 0.75, 0.1736], ["Si", 0.75, 0.5, 0.1736], ["Si", 0.125, 0.125, 0.1302], ["Si", 0.375, 0.375, 0.1302], ["Si", 0.125, 0.625, 0.1302], ["Si", 0.375, 0.875, 0.1302], ["Si", 0.625, 0.125, 0.1302], ["Si", 0.875, 0.375, 0.1302], ["Si", 0.625, 0.625, 0.1302], ["Si", 0.875, 0.875, 0.1302], ["Si", 0.0007, 0.0001, 0.0849], ["Si", 0.2513, 0.2498, 0.0861], ["Si", 0.9985, 0.5035, 0.0868], ["Si", 0.2511, 0.7515, 0.0863], ["Si", 0.5012, 0.9991, 0.0875], ["Si", 0.7507, 0.2499, 0.0862], ["Si", 0.5015, 0.4998, 0.0852], ["Si", 0.751, 0.7508, 0.085], ["Si", 0.1263, 0.3797, 0.0442], ["Si", 0.3813, 0.1258, 0.0436], ["Si", 0.1347, 0.882, 0.041], ["Si", 0.3767, 0.6279, 0.0418], ["Si", 0.63, 0.3772, 0.0412], ["Si", 0.8732, 0.124, 0.041], ["Si", 0.6266, 0.8801, 0.0421], ["Si", 0.8801, 0.6301, 0.0402], ["Si", 0.9865, 0.2702, 0.0019], ["Si", 0.2826, 0.9883, 0.9967], ["Si", 0.0298, 0.74, 0.9984], ["Si", 0.2285, 0.5242, 0.0001], ["Si", 0.5193, 0.2338, 0.9996], ["Si", 0.7249, 0.0244, 0.9958], ["Si", 0.4871, 0.771, 0.9993], ["Si", 0.7774, 0.481, 0.9975], ["O", 0.4485, 0.6489, 0.5813], ["La", 0.5192, 0.2505, 0.8387], ["O", 0.366, 0.6611, 0.8871], ["O", 0.8997, 0.3474, 0.6506], ["O", 0.8688, 0.1601, 0.8895], ["O", 0.7009, 0.0717, 0.8114], ["Er", 0.2204, 0.9681, 0.5031], ["O", 0.1633, 0.8361, 0.6777], ["O", 0.891, 0.9005, 0.8701], ["O", 0.7721, 0.9654, 0.951], ["Er", 0.8507, 0.6748, 0.7181], ["O", 0.3641, 0.2979, 0.7873], ["La", 0.3774, 0.888, 0.7035], ["O", 0.7831, 0.5846, 0.654], ["O", 0.7743, 0.8153, 0.609], ["Er", 0.2476, 0.2735, 0.9316], ["Er", 0.16, 0.6553, 0.7086], ["O", 0.5772, 0.0344, 0.5988], ["Er", 0.3341, 0.6906, 0.8164], ["La", 0.6876, 0.3962, 0.6803], ["La", 0.4358, 0.4947, 0.7448], ["O", 0.2215, 0.1781, 0.4737], ["O", 0.6254, 0.4162, 0.8707], ["O", 0.185, 0.7566, 0.4731], ["O", 0.8809, 0.1713, 0.7376], ["O", 0.8871, 0.3596, 0.4536], ["O", 0.5121, 0.2417, 0.5488], ["O", 0.5898, 0.3923, 0.6127], ["O", 0.0194, 0.6802, 0.7525], ["Er", 0.8003, 0.8229, 0.5424], ["O", 0.8168, 0.0276, 0.5422], ["O", 0.0517, 0.6172, 0.6491], ["O", 0.364, 0.3579, 0.4515], ["O", 0.1402, 0.1055, 0.8597], ["O", 0.1159, 0.1888, 0.6803], ["O", 0.6399, 0.8353, 0.8738], ["La", 0.7948, 0.7411, 0.9176], ["Er", 0.6863, 0.9381, 0.6533], ["Er", 0.2041, 0.3382, 0.8287], ["O", 0.7209, 0.7172, 0.4815], ["O", 0.2428, 0.0489, 0.9512], ["O", 0.9231, 0.6275, 0.8719], ["Er", 0.1341, 0.6572, 0.5303], ["O", 0.1573, 0.79, 0.8411], ["La", 0.0205, 0.0203, 0.9171], ["O", 0.3137, 0.2882, 0.6124], ["O", 0.9696, 0.7201, 0.5633], ["O", 0.5446, 0.7207, 0.9548], ["Er", 0.6492, 0.385, 0.5475], ["La", 0.2972, 0.2184, 0.7198], ["O", 0.526, 0.5488, 0.6803], ["Er", 0.6133, 0.6476, 0.6245], ["La", 0.0029, 0.351, 0.7193], ["La", 0.491, 0.5029, 0.9189], ["O", 0.2169, 0.5311, 0.8236], ["O", 0.2265, 0.8282, 0.5525], ["Er", 0.8826, 0.1779, 0.6172], ["O", 0.5871, 0.8593, 0.5378], ["Er", 0.9859, 0.8133, 0.6292], ["O", 0.8182, 0.2986, 0.5639], ["O", 0.6149, 0.3555, 0.7702], ["Er", 0.618, 0.0711, 0.5309], ["La", 0.4429, 0.8815, 0.8999], ["O", 0.1042, 0.3849, 0.8918], ["Er", 0.9662, 0.7758, 0.8166], ["La", 0.611, 0.843, 0.7952], ["La", 0.0333, 0.9994, 0.712], ["La", 0.6672, 0.1481, 0.7378], ["Er", 0.556, 0.6685, 0.5218], ["O", 0.8709, 0.8559, 0.6872], ["O", 0.3512, 0.046, 0.6491], ["O", 0.3833, 0.8775, 0.9829], ["La", 0.7335, 0.501, 0.804], ["O", 0.591, 0.949, 0.7262], ["O", 0.7272, 0.2162, 0.4849], ["O", 0.6237, 0.1325, 0.9834], ["O", 0.2575, 0.0194, 0.747], ["O", 0.5286, 0.072, 0.8853], ["O", 0.5273, 0.4926, 0.488], ["Er", 0.1805, 0.1177, 0.6165], ["O", 0.8829, 0.3736, 0.985], ["O", 0.2078, 0.4956, 0.5638], ["O", 0.0516, 0.2185, 0.959], ["O", 0.2451, 0.4634, 0.7017], ["O", 0.5014, 0.2546, 0.6929], ["O", 0.5268, 0.8158, 0.6493], ["O", 0.7252, 0.1376, 0.6596], ["O", 0.1052, 0.2563, 0.7752], ["O", 0.826, 0.48, 0.7345], ["O", 0.0064, 0.0119, 0.6294], ["O", 0.7836, 0.7235, 0.7819], ["La", 0.1471, 0.5991, 0.8917], ["O", 0.2733, 0.4694, 0.9542], ["Er", 0.9235, 0.1771, 0.5174], ["La", 0.9203, 0.5114, 0.6029], ["O", 0.8802, 0.3572, 0.8275], ["O", 0.0395, 0.5289, 0.4845], ["O", 0.0218, 0.9533, 0.787], ["O", 0.031, 0.0195, 0.4817], ["O", 0.1268, 0.6287, 0.9833], ["La", 0.2988, 0.2862, 0.5355], ["Er", 0.4964, 0.2001, 0.6244], ["Er", 0.7196, 0.025, 0.8807], ["O", 0.3967, 0.8841, 0.8245], ["O", 0.2919, 0.0733, 0.5553], ["O", 0.325, 0.7036, 0.744], ["O", 0.6951, 0.5876, 0.5597], ["O", 0.3552, 0.3292, 0.8784], ["O", 0.0521, 0.2009, 0.5684], ["Er", 0.2082, 0.9727, 0.813], ["O", 0.5016, 0.0475, 0.4766], ["O", 0.4452, 0.2957, 0.9606], ["La", 0.4113, 0.8876, 0.589], ["O", 0.9882, 0.7994, 0.953], ["La", 0.8829, 0.3729, 0.8983], ["La", 0.3227, 0.4977, 0.6247], ["La", 0.9327, 0.1508, 0.8117], ["O", 0.3576, 0.8848, 0.447], ["O", 0.8746, 0.8681, 0.4498], ["O", 0.7358, 0.5276, 0.9502], ["O", 0.525, 0.6315, 0.7971]]}, "definitions": "The barrier for holes is the channel's valence edge less the insulator's, and that for electrons is the insulator's conduction edge less the channel's. By our own rule, the glass's valence edge passes over one filled level for every 20 anions, which in oxides usually puts it 0.2 to 0.7 eV under the highest, and with nitrogen can put it further. Its conduction edge passes over up to as many empty levels that are spread over fewer than ten atoms.", "run_times": ["r²SCAN and HSE06 on the channel's crystal in our DFT code (8 atoms): 26 s on 16 vCPUs (Intel Xeon).", "melt, quench and vibrations of the glass with PET-MAD, 6 runs (95 atoms): 1,149 to 1,726 s each on 4 vCPUs (AMD EPYC).", "r²SCAN relaxation of the glass in our DFT code, 6 runs (95 atoms): 202 to 546 s each on 16 vCPUs (AMD EPYC, Intel Xeon).", "levels of the glass in our DFT code, once with HSE06 and twice with dielectric-dependent PBE0, 6 runs (95 atoms): 272 to 396 s each on 16 vCPUs (AMD EPYC).", "melt and quench of the insulator on the channel with PET-MAD, 10 runs (209 atoms): 539 to 1,199 s each on 16 vCPUs (AMD EPYC, Intel Xeon).", "r²SCAN relaxation of the stack in our DFT code, 10 runs (209 atoms): 156 to 407 s each on 16 vCPUs (AMD EPYC, Intel Xeon)."]}